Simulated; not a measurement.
{"formula": "La3Zn2Ge4", "space_group": "C2/m", "property": "relaxed structure and formation energy", "method": {"name": "r²SCAN", "program": "dft", "known_error": "On alloys and other crystals with few anions or none in our tests, it missed measured formation enthalpies by 0.05 eV per atom and volumes by 1.5% on average. Its competing phases and elements may have used any of our builds. Put on one zero, their energies agreed within 0.13 meV per atom in nine of ten, but about one magnetic run in fifty ended in another state."}, "notes": ["The hull is built from a list of measured and predicted phases of these elements, in the same method. Most of those were relaxed by a learned potential and then loosely by DFT, which in a few left the potential's cell as it was.", "The states at the Fermi level are averaged over about 0.1 eV.", "A label such as La1 counts that element's sites, in the structure's order.", "The formation energy is relative to double hcp La, hcp Zn and diamond Ge.", "Our list of phases has no other structure of this formula, so none was compared."], "values": {"formation_energy_eV_per_atom": -0.809, "energy_above_hull_meV_per_atom": 0, "cohesive_energy_eV_per_atom": 4.17, "band_gap_eV": 0.0, "states_at_fermi_level_per_eV_per_atom": 0.37, "unenhanced_sommerfeld_coefficient_mJ_per_K2_per_mol_of_atoms": 0.87, "density_g_per_cm3": 6.71, "volume_Å3_per_atom": 23.04, "magnetic_order": "none", "dimensions_of_bonding": 3, "is_polar": false, "nearest_neighbours_Å": {"Zn–Ge": 2.42, "La–Zn": 3.22, "La–Ge": 3.25}, "neighbours": {"La1": "8 Ge (4 at 3.26, 2 at 3.31 and 2 at 3.36 Å) and 4 Zn at 3.29 Å", "La2": "4 Zn (1 at 3.22, 1 at 3.32 and 2 at 3.36 Å) and 8 Ge at 3.25 to 3.36 Å", "Zn": "3 Ge (1 at 2.42 and 2 at 2.43 Å) and 6 La at 3.22 to 3.36 Å", "Ge1": "2 Zn at 2.43 Å, 1 Ge at 2.52 Å and 6 La at 3.25 to 3.36 Å", "Ge2": "1 Zn at 2.42 Å, 2 Ge at 2.51 Å and 6 La (3 at 3.26, 2 at 3.30 and 1 at 3.36 Å)"}, "lowest_mixture_of_other_formulas": [{"formula": "LaZnGe", "space_group": "P6_3/mmc", "share_of_atoms": 0.4, "formation_energy_eV_per_atom": -0.802, "structure_is_by_analogy": true}, {"formula": "La3Ge5", "space_group": "Fdd2", "share_of_atoms": 0.356, "formation_energy_eV_per_atom": -0.855, "structure_is_from": "the Materials Project"}, {"formula": "La3Zn4Ge4", "space_group": "Immm", "share_of_atoms": 0.244, "formation_energy_eV_per_atom": -0.694, "structure_is_from": "OQMD"}], "energy_above_that_mixture_meV_per_atom": -15}, "structure": {"cell": {"a": 11.495, "b": 4.271, "c": 8.542, "beta": 98.54}, "sites": [["La", "2a", 0, 0, 0], ["La", "4i", 0.3354, 0, 0.3296], ["Zn", "4i", 0.3927, 0, 0.7222], ["Ge", "4i", 0.0629, 0, 0.3912], ["Ge", "4i", 0.2832, 0, 0.9436]], "relaxed_in": "r²SCAN", "before_relaxation": {"source": "a calculated one from the Alexandria database", "space_group": "C2/m", "cell": {"a": 11.471, "b": 4.313, "c": 8.576, "beta": 99.75}, "sites": [["La", "2a", 0, 0, 0], ["La", "4i", 0.336, 0, 0.3287], ["Zn", "4i", 0.3953, 0, 0.7246], ["Ge", "4i", 0.0655, 0, 0.3941], ["Ge", "4i", 0.2812, 0, 0.9414]]}}, "notes_on_the_results": {"notes": ["DFT reaches this structure both by itself and after a learned potential has taken the relaxation's first steps. No distortion of lower symmetry was looked for, except any that an order of spins or orbitals brings, so the crystal may be unstable against one.", "No lower state came from starting with parallel or opposed spins."]}, "run_times": {"relaxation_and_ground_state": ["The learned potential PET-MAD, first guess at the structure, which DFT may not use (9 atoms): 16 s on 4 vCPUs (AMD EPYC).", "r²SCAN single point, 5 runs (9 atoms): from 11 s (160 k-points, light settings) to 24 s (48 k-points, spin-polarised) on 4 vCPUs (AMD EPYC), summing to 78 s.", "r²SCAN single point, 9 runs: from 8 s (9 atoms, 162 k-points, spin-polarised, light settings) to 21 s (18 atoms, 96 k-points, spin-polarised, light settings) on 16 vCPUs (AMD EPYC), summing to 1.7 min.", "r²SCAN relaxation, 2 runs (9 atoms): 9 s (80 k-points, 5 steps) and 15 s (200 k-points, 7 steps) on 16 vCPUs (AMD EPYC).", "r²SCAN single point with band energies (9 atoms, 243 k-points, bands at 324 k-points): 15 s on 16 vCPUs (AMD EPYC).", "Together these used 43 vCPU-minutes."]}}